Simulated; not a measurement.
{"formula": "Ba3Lu4O9", "space_group": "R32", "property": "doping limits", "method": {"name": "r²SCAN supercells of the charged native defects, at one k-point, corrected for their size, and set against HSE06's band edges", "program": "VASP 6.6.1, with our DFT code for the band edges and the permittivity, and pydefect 0.10.1 for the correction", "known_error": "Where two crystals' limits differed by 0.75 eV or more, the one with the lower value had reached the higher measured carrier density in 26 of 26 p-type pairs, mostly against three oxides, and 36 of 47 n-type ones, and in wide gaps the limits can be too hopeful by 0.7 eV or more."}, "notes": ["The limits are from vacancies of Ba, Lu and O; interstitial Ba, Lu and O; the antisites O on Ba, O on Lu, Ba on O, Lu on O, Lu on Ba and Ba on Lu. Net charges are in brackets, with any spin. With its electrons paired, each is taken at its usual charges, or, if it has none, at growing charges of both signs, up to one that is too great for it, and beyond 4 only as far as its ions' full charges lead. Unpaired electrons are tried where one of those states has a level for them. A listed state needn't be the defect's stable one anywhere in the gap, and at a high charge may include carriers that the host traps beside it. The supercell has 64 atoms, and its images lie 10.8 Å apart. There, at one mean-value k-point, away from Γ, VASP relaxed 82 defect structures with PBEsol, and then, with r²SCAN, each defect's best at each charge that it held. A relaxation stops, often at its first step in the second functional, once it is predicted to gain under 4 meV more in the first or 8 meV in the second, and that gain is counted. One that runs out of steps may have up to 50 meV left. The size correction (after Kumagai and Oba) uses a static permittivity of 21 to 58 by axis.", "A limit is the Fermi level at which the first of these native defects costs nothing, and says nothing of whether a dopant dissolves or is shallow.", "Aligned by the mean electrostatic potential, HSE06's valence-band top lies 0.97 eV below r²SCAN's, and its conduction-band bottom 0.16 eV above r²SCAN's, whose gap is 3.57 eV with the supercell's settings. HSE06 can make a gap this wide too narrow, and both limits too hopeful. In our tests the limits were up to 0.7 eV too hopeful in main-group oxides and nitrides, and the gaps fell shortest in salts, while those of titanates and a tantalate were about right. The chemical potentials are bounded by the crystal's competing phases, calculated in our DFT code with r²SCAN at 0 K, and by O₂ at 1000 K and 1 bar, with free energies from CODATA and the NIST-JANAF tables. Any lower form of its own formula is ignored.", "The remaining notes are on the crystal's structure and ground state.", "The gap in r²SCAN is typically 20 to 30% too narrow, by our tests."], "structure": {"cell": {"a": 5.999, "c": 24.889}, "sites": [["Ba", "3a", 0, 0, 0], ["Ba", "6c", 0, 0, 0.4183], ["Lu", "6c", 0, 0, 0.157], ["Lu", "6c", 0, 0, 0.2819], ["O", "9d", 0.5498, 0, 0], ["O", "18f", 0.0121, 0.4611, 0.4436]], "relaxed_in": "r²SCAN", "starting_structure": "a calculated one from the Open Quantum Materials Database"}, "values": {"host_band_gap_eV": 4.7, "p_type_limit_above_valence_band_eV": null, "n_type_limit_below_conduction_band_eV": null, "growth_for_these_limits": "the best for each doping"}, "ground_state": {"method": "r²SCAN", "program": "our DFT code", "energy_above_hull_meV_per_atom": 8, "magnetic_order": "none"}, "notes_on_the_results": {"notes": ["p-type limit: not settled, since the whole cell rearranged around one form of the O vacancy (2+) and one form of Lu on Ba (+), which might pin first. The structures that did settle put it at 0.60 eV or more, counted from the valence-band top into the gap. With the Fermi level at that value, the O vacancy (2+) costs nothing. This is with chemical potentials, counted from the elements at 0 K, of −4.42 eV for Ba, −8.12 eV for Lu and −1.10 eV for O, in equilibrium with O₂ gas at 1000 K and 1 bar and solid BaO from the Materials Project.", "In that growth, with the Fermi level at the valence-band top, the formation energies, in the order in which the donors would pin it, are −1.21 eV for the O vacancy (2+), −0.42 eV for interstitial Lu (3+), −0.24 eV for Ba on O (4+), 1.54 eV for Lu on O (4+, spin 1/2), 0.52 eV for Lu on Ba (+), 2.63 eV for Lu on O (5+), 3.19 eV for interstitial Ba (2+), 5.08 eV for Lu on O (3+), 1.76 eV for the O vacancy (+, spin 1/2), 3.94 eV for O on Lu (+), 9.35 eV for Lu on O (2+, spin 1/2), 6.36 eV for interstitial Ba (+, spin 1/2) and 13.83 eV for Lu on O (+). Where a defect costs more at a greater charge, by these energies it never takes that charge with the Fermi level in the gap. For a lower form of interstitial Ba (2+), interstitial Lu (2+), Ba on O (2+), a lower form of Ba on O (4+), a lower form of Lu on O (+), a lower form of Lu on O (5+) and a lower form of Lu on O (4+, spin 1/2) there is only a rough estimate from PBEsol, by which each would pin the Fermi level later. Around the O vacancy (2+), its 2 nearest Lu (at first 2.17 Å away) move about 0.15 Å outwards.", "n-type limit: not settled, since the perfect crystal itself gains by the distortion that the Ba vacancy (2−) sets off. Taken as they are, the energies put it at 0.14 eV, counted from the conduction-band bottom into the gap. That can't be trusted, since this defect's energy includes a gain that is the crystal's own, which in PBEsol is 0.5 eV for this cell. This is with chemical potentials, counted from the elements at 0 K, of 0.00 eV for Ba, −1.36 eV for Lu and −5.58 eV for O, in equilibrium with elemental Ba and solid BaLu₂O₄ from the Materials Project.", "In that growth, with the Fermi level at the conduction-band bottom, the formation energies, in the order in which the acceptors would pin it, are −0.27 eV for the Ba vacancy (2−), −0.16 eV for interstitial O (2−), 0.31 eV for O on Ba (4−), 1.32 eV for the Lu vacancy (3−), 2.87 eV for O on Ba (3−, spin 1/2), 0.96 eV for Ba on Lu (−), 7.29 eV for O on Lu (3−), 5.38 eV for the Lu vacancy (2−, spin 1/2), 5.65 eV for O on Ba (2−), 2.98 eV for interstitial O (−, spin 1/2), 9.87 eV for O on Lu (2−, spin 1/2) and 12.87 eV for O on Lu (−). For a lower form of O on Lu (3−), O on Lu (5−), O on Lu (4−) and Ba on O (2−) there is only a rough estimate from PBEsol, by which each would pin the Fermi level later. Around the Ba vacancy (2−), its 9 nearest O (at first 2.75 to 3.33 Å away) move by up to 0.6 Å outwards and 0.3 Å inwards.", "O on Ba (2+), O on Ba (+), O on Lu (3+) and O on Lu (2+) are left out, since each doesn't hold that charge here, and takes electrons from the valence band or from distant atoms. Ba on O (4−) and Lu on O (−) are left out, since each doesn't hold that charge here, and gives electrons to the conduction band or to distant atoms. Whether a defect holds a charge was tested only in PBEsol or r²SCAN, so a state that is left out might be held with the Fermi level between r²SCAN's band edge and HSE06's. A hole or an electron in a wide orbital that is made of a band's own states is taken to move with that band's edge from r²SCAN to HSE06. The formation energies above include that change, which is 0.97 eV for the Lu vacancy (2−, spin 1/2).", "The remaining notes are on the crystal's structure and ground state.", "The crystal lies 8 meV per atom above another structure of this formula, one from the Materials Project in space group R3."]}, "run_times": {"this_property": ["Our DFT code, r²SCAN single point (16 atoms, 49 k-points): 8 s on 4 vCPUs (AMD EPYC).", "Our DFT code, HSE06 single point with band energies (16 atoms, 25 k-points, bands at 4 k-points): 2.3 min on 16 vCPUs (Intel Xeon).", "Our DFT code, r²SCAN single point with band energies (16 atoms, 108 k-points, bands at 4 k-points): 12 s on 4 vCPUs (AMD EPYC).", "Our DFT code, r²SCAN DFPT Γ-point phonons, permittivity and Born charges with their ground state (16 atoms, 49 k-points, further k-points of its own for the field's response): 56 s on 16 vCPUs (AMD EPYC).", "pydefect, finite-size charge corrections, 107 runs: 1 to 5 s each on 4 vCPUs, summing to 4.9 min.", "Our DFT code, r²SCAN DFPT permittivity and Born charges with their ground state (16 atoms, 49 k-points, further k-points of its own for the field's response): 19 s on 16 vCPUs (AMD EPYC).", "Our DFT code, RPA@r²SCAN dielectric matrix at one q-point with its ground state (16 atoms, 4 k-points, 1,079 empty bands, 150 eV screening cutoff): 21 s on 16 vCPUs (AMD EPYC).", "Our DFT code, DD-RSH-CAM single point (16 atoms, 25 k-points): 43 s on 16 vCPUs (AMD EPYC).", "Our DFT code, DD-RSH-CAM's screened stand-in single point with band energies (16 atoms, 25 k-points, bands at 4 k-points): 1.8 min on 16 vCPUs (AMD EPYC).", "Its runs, timed or not, include those on the perfect crystal, and any on an element, but not those behind its hull of competing phases."]}}